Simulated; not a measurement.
{"formula": "Ba3Sc4O9", "space_group": "R-3m", "property": "point defect", "of": {"defect": "Mg on Sc's site", "site": ["Sc", "6c", 0, 0, 0.2821]}, "method": {"name": "r²SCAN supercell at one k-point, searched from several starting structures in PBEsol, relaxed in VASP, given its energies by single points in our DFT code, corrected for its size, and set against HSE06's band edges", "program": "VASP 6.6.1 for the supercells' structures, with our DFT code for their energies, our DFT code for the band edges and the permittivity, and pydefect 0.10.1 for the correction", "known_error": "Twenty-four acceptors' levels were 0.26 eV from measured ones on average, and mostly too deep, and localised holes were up to 0.8 eV too deep; formation energies were 0.5 eV off for Schottky and Frenkel pairs, nearly all in halides, and a like calculation of neutral oxygen vacancies was 0.8 eV off. All those tests but the oxygen vacancies' had VASP's energies for the supercells, and not our DFT code's. The cells weren't relaxed again in our DFT code, which would usually change the energies only slightly. A capture's relaxation and emission peak are more sensitive to that."}, "notes": ["This Mg has no valence electron left to give once the defect's charge is −1, so at +1 the further holes are on the host's atoms, some of which may have formed a new bond. Only the nearest neighbours are listed, so longer bonds may be left out. HSE06 often makes so wide a gap too narrow, by a few tenths of an eV or, in the widest, by over 2 eV, so levels may lie further from one edge or both than is given, and one just inside the true gap may be missed. The edges' error also passes into the formation energies of charged states, and of those with a shallow or localised carrier.", "The remaining notes are on the crystal's structure and ground state.", "The gap in r²SCAN is typically 20 to 30% too narrow, by our tests."], "values": {"host_band_gap_eV": 4.95, "stable_charges": null, "transition_levels": [{"charges": "+1/0", "above_valence_band_eV": null, "below_conduction_band_eV": null}, {"charges": "0/-1", "above_valence_band_eV": null, "below_conduction_band_eV": null}], "formation_energy_with_fermi_level_at_valence_band_top_eV": {"+1": null, "0": 1.28, "-1": 2.08}, "formation_energy_with_fermi_level_in_mid_gap_eV": -0.39, "growth_for_these_energies": {"favours_the_defect": "most", "chemical_potentials_from_elements_at_0_K_eV": {"Mg": -4.85, "Sc": -8.23}, "in_equilibrium_with": ["O₂ gas at 1000 K and 1 bar", "solid Ba₃Sc₂O₆ from OQMD", "solid MgO from the Materials Project"]}, "unpaired_electrons": {"+1": null, "0": 1, "-1": 0}, "capture_of_a_carrier": {"charge_before": 0, "captures": "electron", "zero_phonon_line_eV": 4.15, "relaxation_energy_eV": 1.33, "mean_phonon_energy_meV": 55, "huang_rhys_factor": 24.4, "classical_barrier_to_nonradiative_capture_eV": 1.49, "emission_peak_if_radiative_eV": 2.82, "emission_width_at_300_K_eV": 0.72}}, "structure": {"cell": {"a": 5.789, "c": 23.816}, "sites": [["Ba", "3a", 0, 0, 0], ["Ba", "6c", 0, 0, 0.4211], ["Sc", "6c", 0, 0, 0.1577], ["Sc", "6c", 0, 0, 0.2821], ["O", "9e", 0.5, 0, 0], ["O", "18h", 0.1614, 0.8386, 0.7769]], "relaxed_in": "r²SCAN", "starting_structure": "a calculated one, made by putting other elements into a structure from the Materials Project or the Crystallography Open Database and relaxing it with the learned potential PET-OMat"}, "ground_state": {"method": "r²SCAN", "program": "our DFT code", "energy_above_hull_meV_per_atom": 0, "magnetic_order": "none"}, "notes_on_the_results": {"notes": ["Charges from +1 to −1 were calculated, in a supercell of 64 atoms whose images lie 10.4 Å apart. There, at one mean-value k-point, away from Γ, VASP relaxed eight defect structures with PBEsol, and then, with r²SCAN, the best at each charge that the defect held. A relaxation stops, often at its first step in the second functional, once it is predicted to gain under 4 meV more in the first or 8 meV in the second, and that gain is counted. One that runs out of steps may have up to 50 meV left. The size correction (after Kumagai and Oba) uses a static permittivity of 24 to 31 by axis. Of two sites it is on the one that is lowest at a charge of −1, by 0.31 eV in PBEsol. Its other charges were started only there, and on another site its levels may differ.", "Aligned by the mean electrostatic potential, HSE06's valence-band top lies 0.68 eV below r²SCAN's, and its conduction-band bottom 0.35 eV above r²SCAN's, whose gap is 3.92 eV with the supercell's settings. Unless it is said below, a deep level stays put while those edges move, so its depth changes by that edge's shift.", "The formation energies and levels are from single points in our DFT code with r²SCAN, at the same k-point, on the structures that VASP relaxed: the perfect cell's and the defect's at charges of +1, 0 and −1, and also as the trapped hole distorts it. The elements' energies are our DFT code's too, as the chemical potentials are. The structures, the spins, the orbitals that decide which states count and the relaxation that follows a capture are VASP's. So are r²SCAN's own gap and band edges above, and the energy by which the perfect crystal traps a carrier, which therefore compares only roughly with the energies here.", "The level (+1/0) isn't settled, since if the localised hole comes out too deep, it comes out too near the valence band. At the level (0/−1) the hole is localised on a pair of O that were 2.70 Å apart. Its energy is taken from the orbital that it empties, in the distorted cell with that orbital filled, since r²SCAN would spread it out, and moves with the valence-band top from r²SCAN to HSE06.", "At a charge of −1, it has 6 O at 2.07 to 2.15 Å, where Sc had 6 O at 2.07 to 2.14 Å. At a charge of +1, it has 6 O at 2.00 to 2.19 Å, where Sc had 6 O at 2.07 to 2.14 Å, and 2 O atoms have moved 0.7 Å off their sites. At a charge of 0 the defect has the localised hole. It is shared by two O, which close from 2.70 to 2.32 Å and hold 45% and 37% of its orbital.", "At a charge of 0 the defect can capture an electron from the conduction-band bottom, which frees 4.15 eV. The atoms then move, by 2.9 amu^½ Å in mass-weighted distance, and give 1.33 eV to phonons, so the emission peaks at 2.82 eV. Of that relaxation, 0.36 eV is the correction for the cell's size, mostly for the ions' polarisation beyond it. The motion and its forces are only those within the cell. By the forces that set off that motion, the phonons' mean energy is 55 meV, and so the Huang–Rhys factor is 24. That makes the band 0.64 eV wide at half its height in the cold, and 0.72 eV at 300 K. The two states' parabolas cross 1.5 eV up, which is the classical barrier to capture without light. Any error in HSE06's gap passes into these energies. Stiff modes rule the phonons' mean energy, so the Huang–Rhys factor is a lower bound. In our tests in GaN, this method's emission peaks were 0.15 to 0.9 eV too low.", "By this method a hole also traps itself in the perfect crystal, by 0.41 eV, so no more than the rest of its depth binds it to the defect.", "O₂ is taken as no richer than at 1000 K and 1 bar, and all else is at 0 K. With the Fermi level less than 2.87 eV below the conduction-band bottom its energy is below zero, so it would form until it had pushed the Fermi level back.", "With two or more holes, this defect may have a lower structure than the search found, since two O atoms can then bond, and not every pair was tried. So the values that this is likeliest to change aren't given, and the others are for the structures that were found."]}, "run_times": {"this_property": ["Our DFT code, r²SCAN single point, 6 runs: from 5 s (16 atoms, 49 k-points) to 38 s (64 atoms, 1 k-point, spin-polarised) on 4 vCPUs, summing to 1.9 min.", "Our DFT code, HSE06 single point with band energies (16 atoms, 25 k-points, bands at 4 k-points): 52 s on 16 vCPUs (AMD EPYC).", "Our DFT code, r²SCAN single point with band energies, 2 runs (16 atoms, 108 k-points): 9 s (bands at 4 k-points) and 17 s (bands at 14 k-points) on 4 vCPUs.", "Our DFT code, r²SCAN DFPT Γ-point phonons, permittivity and Born charges with their ground state (16 atoms, 49 k-points, further k-points of its own for the field's response): 27 s on 16 vCPUs (AMD EPYC).", "pydefect, finite-size charge corrections, 15 runs: 2 to 4 s each on 4 vCPUs (AMD EPYC), summing to 38 s.", "Its runs, timed or not, include those on the perfect crystal, and any on an element, but not those behind its hull of competing phases."]}}